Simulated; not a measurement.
{"formula": "Sr2Pt4Ge3Sb", "space_group": "P-4m2", "property": "orbital make-up of the electronic states", "method": {"name": "r²SCAN, with Löwdin's projections of the states", "program": "our DFT code", "known_error": "In our tests on 61 crystals, our DFT code and VASP agreed within 0.05 eV on a centre and 1 point on a share nine times in ten, but another choice of orbitals often changes a share by 10 to 60% of itself, and typically moves a centre by 0.1 eV, or by 0.3 for an early metal's d and 0.7 for a metal's p."}, "notes": ["Our DFT code projects the states on free atoms' orbitals, made orthogonal by Löwdin's method, and our own script averages over energy, so counts and shares are approximate.", "A shell's centre is the mean energy of the middle 80% of its filled states, over all its element's atoms, and its marks are the means around their 10% and 90% points. Its count includes its share of the bonds, so a formally empty shell has one too.", "Energies are from the Fermi level, and states are counted down to −12 eV, or −17 for Ge 4s, Ge 4p, Sb 5s and Sb 5p. A shell may have gaps between its marks, so its centre is a mean and needn't be a level. Weight in a distant band can pull a mark far out, and the centre too.", "Densities of states are of both spins, and are converged to about 5%, except beside narrow peaks and in dips. Those at the Fermi level are averaged over about 0.1 eV, so beside a steep edge they take in its tail.", "The rest of the states lies in shells that aren't named, such as most elements' outer s, or in no orbital, as between the atoms. Most metals' empty p shells aren't projected on, so their neighbours' counts and shares take in part of that weight.", "The empty d shell of Sr is projected on for the shares, and not for the counts.", "The d shell of Sr is wide enough to take in part of the neighbours' states, so its weight at the Fermi level can be too high.", "These states are calculated without spin–orbit coupling, which would split Pt 5d and Sb 5p."], "values": {"filled_shells": {"Pt 5d": {"electrons_per_atom": 9.1, "centre_eV": -3.69, "lower_mark_eV": -5.5, "upper_mark_eV": -1.8}, "Ge 4s": {"electrons_per_atom": 1.6, "centre_eV": -8.95, "lower_mark_eV": -10.7, "upper_mark_eV": -2.3}, "Ge 4p": {"electrons_per_atom": 3.0, "centre_eV": -3.73, "lower_mark_eV": -6.2, "upper_mark_eV": -0.6}, "Sb 5s": {"electrons_per_atom": 1.6, "centre_eV": -10.1, "lower_mark_eV": -11.9, "upper_mark_eV": -3.0}, "Sb 5p": {"electrons_per_atom": 3.5, "centre_eV": -4.03, "lower_mark_eV": -7.3, "upper_mark_eV": -0.7}}, "states_at_the_fermi_level_per_eV_per_atom": 0.44, "mean_states_per_eV_per_atom_in_ranges_from_the_fermi_level": {"−1.5 to 0 eV": 0.46, "−0.3 to 0 eV": 0.43, "0 to 0.3 eV": 0.37, "0 to 1.5 eV": 0.37}, "shares_at_the_fermi_level_percent": {"Ge 4p": 32, "Pt 5d": 29, "Sr 4d": 17, "Sb 5p": 8, "Ge 4s": 5, "Sb 5s": 1, "the rest": 9}, "states_at_the_fermi_level_per_eV_per_atom_of_its_element": {"Sr 4d": 0.37, "Pt 5d": 0.32, "Ge 4s": 0.072, "Ge 4p": 0.47, "Sb 5s": 0.05, "Sb 5p": 0.33}}, "structure": {"cell": {"a": 4.526, "c": 10.075}, "sites": [["Sr", "2g", 0, 0.5, 0.2456], ["Pt", "1a", 0, 0, 0], ["Pt", "1b", 0.5, 0.5, 0], ["Pt", "2g", 0, 0.5, 0.6343], ["Ge", "1c", 0.5, 0.5, 0.5], ["Ge", "2g", 0, 0.5, 0.8825], ["Sb", "1d", 0, 0, 0.5]], "relaxed_in": "r²SCAN", "starting_structure": "a calculated one from the Alexandria database"}, "ground_state": {"method": "r²SCAN", "program": "our DFT code", "energy_above_hull_meV_per_atom": 31, "magnetic_order": "none"}, "notes_on_the_results": {"notes": ["Within 1.5 eV of the Fermi level the density of states, per eV and atom and averaged over about 0.1 eV, is highest (0.61) at −0.90 eV. Within 1.5 eV of the Fermi level it is lowest (0.25) at +1.30 eV."]}, "run_times": {"this_property": ["Our DFT code, r²SCAN single point with density of states, 2 runs (10 atoms, 256 k-points, 1,575-point k-mesh for the density of states): 33 to 35 s each on 16 vCPUs (AMD EPYC).", "Of these, the runs added for the analysis of the shells (methods run: r²SCAN) used 8.8 vCPU-minutes.", "Of these, the runs added for the analysis of the Fermi level (methods run: r²SCAN) used 9.3 vCPU-minutes.", "A calculation may also rest on runs that weren't added for it."]}}